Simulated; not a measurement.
{"material": "Pd(001) on NaTaO₃(120) (orthorhombic perovskite structure)", "family": "metal films on oxides and halides", "design": {"metal": "Pd(001)", "substrate": "NaTaO3(120)"}, "interface": "Pd(001) on NaTaO₃(120) (orthorhombic perovskite structure)", "metal_structure": "fcc", "model": "A clean film on a clean face, at 0 K. It is strained to a common cell with at least six of its atoms to a layer, and never to a smaller one or a multiple of that, even where the two lattices match, so it usually meets the face at many different sites. The work of adhesion is the work to part them, or twice the metal's surface energy if that is less. The contact angle follows from it by the Young–Dupré equation.", "method": "r²SCAN+rVV10 with PAW at 450 eV, in the DFT code. The learned potential PET-MAD searched for the face's reconstruction and the film's placing, and DFT relaxed the lowest that it found, with the ceramic's lower half held and the film's outer layers rigid. There is no dipole correction. Each material's crystal and surface energy, and an insulator's band edges, were calculated once beforehand, and aren't among this design's timed runs.", "check_against_measurements": {"summary": "The work of adhesion was compared with published wetting, mostly read at second hand (Harding 1970, Ogino 1973, Li 1992, Gladkikh 2015, and others). Nearly all is of liquid drops, whose works were divided by 0.78, the median ratio of the liquids' measured tensions to the calculated surface energies. On 46 pairs, changes were 0.73 J/m² off, against 0.84 for predicting none, but changes of substrate alone were no better than predicting none, and Fe, Co and Ni on silica came out about 1 J/m² too low. So the least change is supported only for a change of metal. A single contact angle, fitted to all pairs, does better, at 0.60. Pairs that reacted in the laboratory were left out, though some are allowed here, such as Ti on MgO. The angle was not scored, and the height and the barrier are unchecked. Three pairs that were found later, on Y₂O₃ and BaTiO₃, were missed by 0.4 to 0.6 J/m², and leave those figures nearly as they are. Only 16 of the listed crystals were compared, so the rest are unchecked, as are films of Sb, Bi and compounds.", "properties": {"work of adhesion": {"bar": "missed, with an error in a change of 0.73 J/m² where at most 0.45 was allowed, and 73% of signs right where 80% were needed", "least_change_taken_as_resolved": "0.8 J/m²"}}, "failed": {"a work of adhesion's change between two substrates": "an error in a change of 0.68 J/m², against a bar of 0.45 and 0.60 for predicting no change"}}, "warnings": ["A barrier below about 1 eV may be no barrier at all, since r²SCAN's Fermi level stops near its own conduction edge, which lies up to 0.8 eV below HSE06's.", "There is no Hubbard U, and no spin unless the metal is a magnet, so electrons that pass to the oxide's cations are poorly described."], "work_of_adhesion_J_per_m2": 0.93, "work_to_part_J_per_m2": 0.93, "work_to_part_before_sides_relax_J_per_m2": 1.64, "work_to_part_by_PET_MAD_J_per_m2": 0.49, "contact_angle_degrees": 124, "metal_surface_energy_J_per_m2": 2.1, "ceramic_surface_energy_mean_of_both_faces_J_per_m2": 1.39, "first_layer_above_highest_ceramic_atom_angstrom": 1.5, "first_layer_to_nearest_ceramic_atom": {"Pd–O": {"least_angstrom": 2.11, "mean_angstrom": 2.57}, "Pd–Na": {"least_angstrom": 2.74, "mean_angstrom": 3.48}, "Pd–Ta": {"least_angstrom": 2.62, "mean_angstrom": 3.44}}, "in_the_top_angstrom_of_a_cell_of_the_bare_face": "2 O and 2 Na", "area_angstrom2": 73.1, "film_principal_strains": [-0.0125, -0.0219], "angle_as_laid_between_film_shortest_in_plane_bond_and_face_shortest_repeat_degrees": 0.0, "k_mesh": [5, 2, 1], "electron_barrier_with_HSE06_edges_eV": 0.85, "ceramic_HSE06_gap_on_its_mesh_eV": 4.28, "barrier_range_over_the_middle_atoms_eV": 0.6, "barrier_definition": "The bulk's HSE06 conduction edge, lined up on the electrostatic potential at the slab's middle atoms, less the slab's r²SCAN+rVV10 Fermi level. The range is the span of those atoms' line-ups. That span is between single sites of a thin, relaxed slab, and isn't the mean's error. In 173 test designs the innermost atoms alone moved the mean by at most about 0.25 eV.", "bulk_HSE06_and_r2SCAN_edges_seconds_on_16_CPUs": 293, "crystals": ["NaTaO₃ is indexed in Pnma, with a = 5.504 Å, b = 7.742 Å, c = 5.435 Å, as DFT relaxed it. It started from the Crystallography Open Database's entry 2310716, which PET-MAD relaxed first."], "structure_relaxed_by_PET_MAD": {"cell_angstrom": [[0.0, 5.435, 0.0], [-13.458, 0.0, 0.0], [0.0, 0.0, 28.503]], "elements": ["O", "O", "Na", "O", "Ta", "Ta", "O", "Na", "O", "O", "O", "O", "Na", "O", "Ta", "Ta", "O", "Na", "O", "O", "O", "O", "Na", "O", "Ta", "Ta", "O", "Na", "O", "O", "O", "O", "Na", "O", "Ta", "Ta", "O", "Na", "O", "O", "O", "O", "Na", "O", "Ta", "Ta", "O", "Na", "O", "O", "O", "O", "Na", "O", "Ta", "Ta", "O", "Na", "O", "O", "Pd", "Pd", "Pd", "Pd", "Pd", "Pd", "Pd", "Pd", "Pd", "Pd", "Pd", "Pd", "Pd", "Pd", "Pd", "Pd", "Pd", "Pd", "Pd", "Pd", "Pd", "Pd", "Pd", "Pd", "Pd", "Pd", "Pd", "Pd", "Pd", "Pd", "Pd", "Pd", "Pd", "Pd", "Pd", "Pd", "Pd", "Pd", "Pd", "Pd"], "positions_angstrom": [[-0.742, 2.778, 5.554], [-7.505, 2.394, 5.5], [-2.934, 2.764, 6.199], [-9.87, 4.863, 6.743], [-6.6, 2.755, 6.979], [-13.196, 2.761, 7.012], [-3.122, 0.544, 6.775], [-9.676, 2.643, 6.118], [-5.266, 4.085, 6.868], [-11.685, 1.618, 7.057], [-12.685, 4.512, 7.476], [-5.806, 1.216, 7.7], [-1.227, 0.015, 8.257], [-7.878, 3.179, 8.258], [-4.254, 5.406, 8.034], [-10.954, 5.404, 8.044], [-0.876, 2.278, 8.396], [-7.748, 0.028, 8.475], [-3.192, 3.898, 8.657], [-9.702, 1.158, 8.953], [-10.445, 3.878, 9.247], [-3.39, 1.219, 9.373], [-12.334, 2.703, 10.043], [-5.603, 4.974, 9.793], [-2.276, 2.718, 9.986], [-9.039, 2.717, 9.982], [-12.241, 0.422, 9.888], [-5.39, 2.648, 10.107], [-1.087, 4.294, 10.298], [-7.465, 1.576, 10.545], [-8.15, 4.302, 10.804], [-1.117, 1.558, 11.052], [-10.214, 5.396, 11.319], [-3.408, 3.14, 11.412], [-13.349, 0.001, 11.32], [-6.614, 5.423, 11.326], [-10.002, 2.341, 11.548], [-3.268, 5.447, 11.375], [-12.29, 3.931, 11.994], [-5.213, 1.147, 12.153], [-5.927, 3.88, 12.429], [-12.312, 1.183, 12.59], [-7.921, 2.785, 13.111], [-1.189, 4.984, 12.998], [-11.297, 2.687, 13.262], [-4.575, 2.705, 13.208], [-7.748, 0.469, 13.14], [-0.863, 2.712, 13.133], [-10.129, 4.354, 13.569], [-2.845, 1.718, 13.711], [-3.714, 4.341, 14.02], [-9.971, 1.694, 14.285], [-5.814, 5.356, 14.448], [-12.449, 3.029, 14.643], [-8.965, 0.026, 14.506], [-2.282, 0.096, 14.406], [-5.408, 2.245, 14.749], [-12.337, -0.112, 14.479], [-7.771, 4.214, 15.288], [-0.804, 0.435, 15.527], [-21.065, 5.728, 16.975], [-18.385, 5.684, 17.112], [-15.764, 5.712, 17.084], [-12.911, 5.782, 17.154], [-23.714, 5.751, 16.98], [-21.074, 8.367, 16.986], [-18.374, 8.392, 16.892], [-15.687, 8.444, 17.042], [-12.974, 8.494, 16.908], [-23.747, 8.483, 17.04], [-22.408, 7.085, 19.029], [-19.755, 7.075, 19.01], [-17.054, 7.081, 19.058], [-14.34, 7.109, 19.061], [-11.634, 7.118, 19.055], [-22.409, 4.371, 19.04], [-19.724, 4.335, 19.044], [-17.042, 4.335, 19.033], [-14.328, 4.354, 19.05], [-11.634, 4.388, 19.037], [-21.071, 5.726, 21.058], [-18.38, 5.726, 21.058], [-15.688, 5.726, 21.058], [-12.997, 5.726, 21.058], [-23.763, 5.726, 21.058], [-21.071, 8.444, 21.058], [-18.38, 8.444, 21.058], [-15.688, 8.444, 21.058], [-12.997, 8.444, 21.058], [-23.763, 8.444, 21.058], [-22.417, 7.085, 23.003], [-19.726, 7.085, 23.003], [-17.034, 7.085, 23.003], [-14.342, 7.085, 23.003], [-11.651, 7.085, 23.003], [-22.417, 4.368, 23.003], [-19.726, 4.368, 23.003], [-17.034, 4.368, 23.003], [-14.342, 4.368, 23.003], [-11.651, 4.368, 23.003]]}, "structure_relaxed_by_DFT": {"cell_angstrom": [[0.0, 5.435, 0.0], [-13.458, 0.0, 0.0], [0.0, 0.0, 28.503]], "elements": ["O", "O", "Na", "O", "Ta", "Ta", "O", "Na", "O", "O", "O", "O", "Na", "O", "Ta", "Ta", "O", "Na", "O", "O", "O", "O", "Na", "O", "Ta", "Ta", "O", "Na", "O", "O", "O", "O", "Na", "O", "Ta", "Ta", "O", "Na", "O", "O", "O", "O", "Na", "O", "Ta", "Ta", "O", "Na", "O", "O", "O", "O", "Na", "O", "Ta", "Ta", "O", "Na", "O", "O", "Pd", "Pd", "Pd", "Pd", "Pd", "Pd", "Pd", "Pd", "Pd", "Pd", "Pd", "Pd", "Pd", "Pd", "Pd", "Pd", "Pd", "Pd", "Pd", "Pd", "Pd", "Pd", "Pd", "Pd", "Pd", "Pd", "Pd", "Pd", "Pd", "Pd", "Pd", "Pd", "Pd", "Pd", "Pd", "Pd", "Pd", "Pd", "Pd", "Pd"], "positions_angstrom": [[-0.742, 2.778, 5.554], [-7.505, 2.394, 5.5], [-2.934, 2.764, 6.199], [-9.87, 4.863, 6.743], [-6.6, 2.755, 6.979], [-13.196, 2.761, 7.012], [-3.122, 0.544, 6.775], [-9.676, 2.643, 6.118], [-5.266, 4.085, 6.868], [-11.685, 1.618, 7.057], [-12.685, 4.512, 7.476], [-5.806, 1.216, 7.7], [-1.227, 0.015, 8.257], [-7.878, 3.179, 8.258], [-4.254, 5.406, 8.034], [-10.954, 5.404, 8.044], [-0.876, 2.278, 8.396], [-7.748, 0.028, 8.475], [-3.192, 3.898, 8.657], [-9.702, 1.158, 8.953], [-10.445, 3.878, 9.247], [-3.39, 1.219, 9.373], [-12.334, 2.703, 10.043], [-5.603, 4.974, 9.793], [-2.276, 2.718, 9.986], [-9.039, 2.717, 9.982], [-12.241, 0.422, 9.888], [-5.39, 2.648, 10.107], [-1.087, 4.294, 10.298], [-7.465, 1.576, 10.545], [-8.16, 4.308, 10.786], [-1.12, 1.558, 11.043], [-10.226, 5.396, 11.317], [-3.419, 3.151, 11.393], [-13.344, -0.007, 11.324], [-6.619, 5.421, 11.33], [-10.01, 2.336, 11.534], [-3.258, 5.449, 11.383], [-12.295, 3.922, 11.976], [-5.209, 1.138, 12.137], [-5.939, 3.862, 12.406], [-12.309, 1.182, 12.573], [-7.917, 2.757, 13.117], [-1.168, 4.971, 12.975], [-11.278, 2.681, 13.256], [-4.569, 2.707, 13.186], [-7.737, 0.467, 13.12], [-0.844, 2.698, 13.116], [-10.165, 4.378, 13.535], [-2.848, 1.7, 13.648], [-3.712, 4.346, 13.956], [-9.942, 1.708, 14.237], [-5.815, 5.334, 14.43], [-12.45, 3.017, 14.628], [-8.958, -0.008, 14.496], [-2.275, 0.098, 14.373], [-5.394, 2.245, 14.732], [-12.33, -0.138, 14.424], [-7.776, 4.105, 15.125], [-0.768, 0.55, 15.426], [-21.058, 5.745, 16.922], [-18.376, 5.686, 17.051], [-15.75, 5.722, 16.988], [-12.902, 5.757, 17.059], [-23.714, 5.721, 16.875], [-21.071, 8.382, 16.884], [-18.367, 8.393, 16.802], [-15.687, 8.458, 16.954], [-12.968, 8.486, 16.792], [-23.745, 8.448, 16.932], [-22.402, 7.083, 18.927], [-19.736, 7.097, 18.922], [-17.04, 7.087, 18.959], [-14.324, 7.11, 18.94], [-11.625, 7.107, 18.946], [-22.406, 4.361, 18.931], [-19.721, 4.337, 18.931], [-17.036, 4.332, 18.935], [-14.315, 4.347, 18.936], [-11.628, 4.369, 18.933], [-21.063, 5.722, 20.928], [-18.371, 5.722, 20.928], [-15.68, 5.722, 20.928], [-12.988, 5.722, 20.928], [-23.754, 5.722, 20.928], [-21.063, 8.44, 20.928], [-18.371, 8.44, 20.928], [-15.68, 8.44, 20.928], [-12.988, 8.44, 20.928], [-23.754, 8.44, 20.928], [-22.408, 7.081, 22.874], [-19.717, 7.081, 22.874], [-17.025, 7.081, 22.874], [-14.334, 7.081, 22.874], [-11.642, 7.081, 22.874], [-22.408, 4.364, 22.874], [-19.717, 4.364, 22.874], [-17.025, 4.364, 22.874], [-14.334, 4.364, 22.874], [-11.642, 4.364, 22.874]]}, "run_times": ["search of a film's placings with PET-MAD (100 atoms): 88 s on 16 vCPUs (AMD EPYC).", "r²SCAN+rVV10 relaxation of a slab, 5 runs (40 to 100 atoms): 65 to 679 s each on 16 vCPUs (AMD EPYC, Intel Xeon).", "r²SCAN+rVV10 levels of a slab (100 atoms): 85 s on 16 vCPUs (Intel Xeon)."]}